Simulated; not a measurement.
{"formula": "RbVF3", "space_group": "Pm-3m", "property": "infrared spectrum", "method": {"name": "r²SCAN+U (U = 1 eV on V), from the harmonic vibrations at Γ and the Born charges, with those charges from Berry phases, and with the electronic permittivity in HSE06", "program": "dft", "known_error": "In our tests of r²SCAN on 200 measured infrared and Raman lines of 41 crystals, half of the frequencies were within 1.6% and nine in ten within 7%, soft ones worst, but no intensity was compared with a measurement; none of those tests was on a magnet."}, "notes": ["In our tests HSE06's electronic permittivity was 5% below the measured one in MnO, and 7 to 25% below PBEsol+U's in four oxides.", "By symmetry, the optical modes are 3T1u, seen in infrared spectra alone; and T2u, seen in neither.", "Only a few kinds of bond are examined in naming a mode's motion, so it may also stretch others.", "The lines are at their harmonic, transverse frequencies. Stability away from Γ wasn't calculated. Intensities are areas, averaged over directions and for a mole of the formula as it's written. A relative one has the largest as 100, and is null where symmetry forbids the line. Only the main shares of the kinetic energy are given.", "The remaining notes are on the crystal's structure and ground state.", "In our tests on five chlorides and bromides, the gap in r²SCAN with a U was up to 1.5 eV too narrow. We have tested no fluoride, whose gap may be several eV too narrow.", "r²SCAN+U can choose the wrong magnetic order, or give one to a crystal that really has none."], "structure": {"cell": {"a": 4.188}, "sites": [["Rb", "1a", 0, 0, 0], ["V", "1b", 0.5, 0.5, 0.5], ["F", "3c", 0, 0.5, 0.5]], "relaxed_in": "r²SCAN+U (U = 1 eV on V)", "starting_structure": "a measured one from the Crystallography Open Database"}, "values": {"infrared_active_lines": 3, "strongest_line_cm-1": 436, "its_intensity_km_per_mol": 768, "total_intensity_km_per_mol": 1036, "highest_polar_longitudinal_frequency_cm-1": 524, "lines": [{"frequency_cm-1": 116, "symmetry": "T1u", "relative_intensity": 12, "raman_active": false, "kinetic_energy": "Rb 56%, V 23%, F 21%"}, {"frequency_cm-1": 192, "symmetry": "T2u", "relative_intensity": null, "raman_active": false, "kinetic_energy": "F 100%"}, {"frequency_cm-1": 236, "symmetry": "T1u", "relative_intensity": 23, "raman_active": false, "kinetic_energy": "F 76%, V 24%"}, {"frequency_cm-1": 436, "symmetry": "T1u", "relative_intensity": 100, "raman_active": false, "kinetic_energy": "F 73%, V 27%", "motion": "stretches V–F"}]}, "ground_state": {"method": "r²SCAN+U", "program": "dft", "energy_above_hull_meV_per_atom": 0, "magnetic_order": "antiferromagnetic"}, "notes_on_the_results": {"notes": ["The Born charges, as means over directions and each element's atoms, are 1.27 for Rb, 2.16 for V and −1.14 for F. A line's dipole needn't follow from the mean Born charges, since their principal values run from −1.83 to −0.80 for F. A flat surface's strongest phonon polariton, at which the permittivity is −1, lies at 497 cm⁻¹."]}, "run_times": {"this_property": ["r²SCAN+U finite-difference Γ-point phonons with their ground state (10 atoms, 4×4×4 k-mesh, spin-polarised): 28 s on 16 vCPUs (Intel Xeon).", "r²SCAN+U single point with Berry-phase polarisation, 5 runs (10 atoms, 4×4×4 k-mesh, spin-polarised): 11 to 22 s each on 4 vCPUs (Intel Xeon), summing to 86 s.", "HSE06 single point (10 atoms, 16 k-points, spin-polarised): 13 s on 16 vCPUs (Intel Xeon).", "HSE06 DFPT permittivity and Born charges with their ground state (10 atoms, 16 k-points, further k-points of its own for the field's response, spin-polarised): 58 s on 16 vCPUs (Intel Xeon).", "Together these used 32 vCPU-minutes."]}}